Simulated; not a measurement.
{"formula": "Cu2TiSe3", "space_group": "P2_1/m", "property": "spin–orbit splittings at the band edges", "method": {"name": "r²SCAN with spin–orbit coupling", "program": "dft", "known_error": "In our tests on 11 semiconductors with no atom heavier than tellurium, r²SCAN's split-off energies were typically 5% under the measured ones (in Carrier and Wei, arXiv:cond-mat/0403409), while its gaps are usually too narrow, and its spin splittings have had only one test against measurement (Sakano et al., arXiv:1205.3005)."}, "notes": ["The bands, and so the gap, were made self-consistent with spin–orbit coupling, with no atom moved.", "The crystal has an inversion, which with time reversal keeps every level twofold, so no band's spins are split.", "Coordinates of k are in the reciprocal axes of the conventional cell.", "The remaining notes are on the crystal's structure and ground state.", "r²SCAN+rVV10 puts Cu's and Ag's filled d levels too high, so such a compound's gap is typically 0.6 to 1.1 eV too narrow, and can close."], "values": {"r²SCAN_gap_without_the_coupling_eV": 0.27, "r²SCAN_gap_with_the_coupling_eV": 0.27, "valence_top_at": "zone-boundary point k = (0.5, 0, 0)", "conduction_bottom_at": "near k = (0.17, 0, −0.39)", "valence_spin_splitting_meV": 0, "valence_spin_splitting_coefficient_α_eV_Å": 0, "conduction_spin_splitting_meV": 0, "conduction_spin_splitting_coefficient_α_eV_Å": 0}, "structure": {"cell": {"a": 6.97, "b": 3.629, "c": 9.771, "beta": 101.32}, "sites": [["Cu", "2e", 0.059, 0.25, 0.4263], ["Cu", "2e", 0.5939, 0.25, 0.0813], ["Ti", "2e", 0.2386, 0.25, 0.7089], ["Se", "2e", 0.5727, 0.25, 0.827], ["Se", "2e", 0.7169, 0.25, 0.4812], ["Se", "2e", 0.9388, 0.25, 0.1765]], "relaxed_in": "r²SCAN+rVV10", "starting_structure": "a calculated one from the Alexandria database"}, "ground_state": {"method": "r²SCAN+rVV10", "program": "dft", "energy_above_hull_meV_per_atom": 32, "magnetic_order": "none"}, "notes_on_the_results": {"notes": ["Without the coupling, neither edge is a threefold level that lies clear of the other bands, so no split-off energy is given.", "The remaining notes are on the crystal's structure and ground state.", "The crystal lies 32 meV per atom above another structure of this formula, one built by analogy with a form of Cu₂TiTe₃, in space group C2/m."]}, "run_times": {"this_property": ["r²SCAN single point, 2 runs (12 atoms): 17 s (48 k-points) and 25 s (150 k-points) on 4 vCPUs (AMD EPYC).", "r²SCAN single point with band energies (12 atoms, 100 k-points, bands at 157 k-points): 14 s on 16 vCPUs (AMD EPYC).", "r²SCAN single point with band energies, 2 runs (12 atoms, 100 k-points): 19 s (bands at 11 k-points) and 31 s (bands at 17 k-points) on 4 vCPUs.", "r²SCAN+SOC single point with band energies (12 atoms, 60 k-points, with a search for the band edges over many further k-points): 26 s on 16 vCPUs (AMD EPYC).", "Together these used 17 vCPU-minutes."]}}